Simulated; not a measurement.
{"formula": "HfFeSn", "space_group": "P-62m", "property": "magnetic moments under pressure", "method": {"name": "r²SCAN, from cells of slightly less and more volume with the shape and atoms relaxed, at 0 K", "program": "dft", "known_error": "In our tests of r²SCAN on three strongly magnetic metals, the net moment's fall with pressure was within 12% of the measured one in two of them, but three times too small in YFe₂, and in 29 crystals whose d ln m/d ln V was 1 or more, another meta-GGA found no magnetic order in half, and typically differed by a factor of two in the rest."}, "notes": ["The values leave out spin–orbit coupling.", "The remaining notes are on the crystal's structure and ground state.", "r²SCAN puts the magnetic metals Cr, Fe and Co too low in energy beside many of their compounds, so one that has been made can seem unstable, most of all where that element is among its competing phases.", "r²SCAN can give a metal moments that are too large, or that the real one lacks, and can choose the wrong order."], "caution": "The crystal's structure or ground state is in some doubt; see the notes after the results.", "structure": {"cell": {"a": 7.305, "c": 3.448}, "sites": [["Hf", "3f", 0.3882, 0, 0], ["Fe", "1a", 0, 0, 0], ["Fe", "2d", "1/3", "2/3", 0.5], ["Sn", "3g", 0.727, 0, 0.5]], "relaxed_in": "r²SCAN", "starting_structure": "a guess, made by putting other elements into another crystal's structure, and relaxing or resizing it with learned potentials"}, "values": {"log_moment_slope_with_log_volume": 2.18, "hydrostatic_bulk_modulus_GPa": 122}, "ground_state": {"method": "r²SCAN", "program": "dft", "energy_above_hull_meV_per_atom": 80, "magnetic_order": "antiferromagnetic"}, "notes_on_the_results": {"notes": ["With 2% less and more volume (steps of 0.02 in ln V), and the shape and atoms relaxed, in the same magnetic order, the pressure changes by +2.55 and −2.31 GPa, which is a bulk modulus of 122 GPa. Each 1% of volume changes a by 0.27% and c by 0.46%.", "The integral of the spin density's size, which is 0.84 μB per atom, changes by −4.35% when squeezed and by +4.39% when stretched, so d ln m/d ln V is 2.18.", "The remaining notes are on the crystal's structure and ground state.", "Another structure of this formula, one built by analogy with a form of HfFeSi, in space group Pnma, lies 23 meV per atom below the crystal.", "In its magnetic order, a distortion strains the crystal by up to 0.7% and shifts atoms by up to 0.05 Å, which is averaged out in the structure that is given."]}, "run_times": {"this_property": ["r²SCAN relaxation in a fixed cell, 8 runs (18 atoms, 270 k-points, spin-polarised): from 2.6 min (4 steps) to 4.7 min (5 steps) on 16 vCPUs (Intel Xeon), summing to 27 min."]}}